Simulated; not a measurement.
{"formula": "Ba4PSe2Cl", "space_group": "P2/m", "property": "Bader charges", "method": {"name": "r²SCAN+rVV10, with Bader's analysis of the density", "program": "our DFT code", "known_error": "In our tests on over 100 crystals, our DFT code's and VASP's mean charges of an element differed by 0.01 e in the median, and by about 0.3 e at most, in perchlorates, where our DFT code's match a calculation with all the electrons."}, "notes": ["A Bader charge is not an oxidation state: in a salt it's usually smaller, and in an alloy it also counts how the atoms share the space.", "Our own script averages the atoms' charges, and gives any maximum of the density on a bond between two like atoms of a non-metal or metalloid to those atoms."], "caution": "The crystal's structure or ground state is in some doubt; see the notes after the results.", "values": {"mean_charges_e": {"Ba": 1.41, "P": -1.9, "Se": -1.44, "Cl": -0.86}, "mean_basin_volumes_Å3": {"Ba": 29.0, "P": 44.4, "Se": 43.3, "Cl": 35.1}}, "structure": {"cell": {"a": 8.018, "b": 4.658, "c": 7.996, "beta": 109}, "sites": [["Ba", "2m", 0.2517, 0, 0.7644], ["Ba", "2n", 0.2425, 0.5, 0.2392], ["P", "1a", 0, 0, 0], ["Se", "1e", 0.5, 0.5, 0], ["Se", "1g", 0.5, 0, 0.5], ["Cl", "1f", 0, 0.5, 0.5]], "relaxed_in": "r²SCAN+rVV10", "starting_structure": "a calculated one from the Alexandria database"}, "ground_state": {"method": "r²SCAN+rVV10", "program": "our DFT code", "energy_above_hull_meV_per_atom": 25, "magnetic_order": "none"}, "notes_on_the_results": {"notes": ["The remaining notes are on the crystal's structure and ground state.", "At its size, the gap in r²SCAN+rVV10 is typically 20 to 40% too narrow, by our tests, and can be under half the real one."]}, "run_times": {"this_property": ["Our DFT code, r²SCAN+rVV10 single point with Bader charges (8 atoms, 128 k-points): 35 s on 4 vCPUs (Intel Xeon)."]}}